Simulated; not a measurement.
{"formula": "TaNbPt2", "space_group": "Cmmm", "property": "phonon-limited electrical resistivity", "method": {"name": "Harmonic phonons and their coupling to the electrons by linear response in PBEsol, with spin–orbit coupling, and then the Boltzmann equation, whose result our own script scales to the converged plasma energy", "program": "dft", "known_error": "In our tests on 16 heavy metals it gave 0.6 to 1.3 times the measured resistivities, and typically 0.85 times."}, "notes": ["Ta and Nb are ordered here on sites with like surroundings, over which a real sample may mix them at random. The resistivity is the ordered model's. Scattering by disorder is left out, and can far outweigh the phonons', so the disordered alloy's may be many times higher.", "The mesh of phonons stands for a supercell 11 Å wide. The electrons' smearing of 0.4 eV, with which the phonons were calculated, can hide a weak charge-density wave. For the sums over the Fermi surface, the phonons and their coupling were interpolated onto a much denser mesh.", "The resistivity that is given without an axis is the inverse of the conductivity's mean over directions, the mean free path is a mean too, and the plasma energy a root mean square.", "The mean free path isn't scaled to the converged plasma energy, and its convergence with the mesh for the Fermi surface wasn't checked. With an eighth of the points on the mesh for the Fermi surface, the resistivity comes out within 1%, and the wire's differs by under 1%. The full mesh's density of states is within 3% of the converged one. The phonons' own mesh wasn't refined.", "In our tests on 19 superconductors, which were without spin–orbit coupling, λ in PBEsol missed the value inferred from experiment by a factor of 1.4 on average.", "It's in PBEsol since we don't run r²SCAN's linear response with spin–orbit coupling."], "caution": "Some of these results are doubtful; see the notes after them.", "structure": {"cell": {"a": 5.609, "b": 8.213, "c": 2.803}, "sites": [["Ta", "2a", 0, 0, 0], ["Nb", "2b", 0.5, 0, 0], ["Pt", "4f", 0.25, 0.25, 0.5]], "relaxed_in": "r²SCAN", "starting_structure": "a calculated one from the Alexandria database"}, "values": {"resistivity_300K_microohm_cm": 11, "resistivity_by_axis_300K_microohm_cm": {"a": 11, "b": 11, "c": 10}, "resistivity_rise_300K_percent_per_K": 0.36, "resistivity_77K_microohm_cm": 1.6, "resistivity_of_8nm_wire_along_best_of_three_axes_300K_microohm_cm": 15, "current_weighted_mean_free_path_300K_nm": 8.7, "drude_lifetime_300K_fs": 12, "electronic_thermal_conductivity_by_wiedemann_franz_300K_W_per_m_K": 68, "plasma_energy_eV": 6.3, "plasma_energy_by_axis_eV": {"a": 6.3, "b": 6.0, "c": 6.5}, "root_mean_square_fermi_speed_1e6_m_per_s": 0.65, "states_of_both_spins_at_fermi_level_per_eV_per_atom": 0.56, "electron_phonon_coupling_lambda": 0.34, "transport_electron_phonon_coupling": 0.38, "phonon_energy_below_which_half_of_the_transport_coupling_lies_meV": 17, "phonon_energy_below_which_half_of_the_resistivity_at_77K_lies_meV": 15}, "ground_state": {"method": "r²SCAN", "program": "dft", "energy_above_hull_meV_per_atom": 8, "magnetic_order": "none"}, "notes_on_the_results": {"notes": ["The values aren't for the structure given, but for the one to which it relaxes again in PBEsol without spin–orbit coupling, where its volume is 1.7% smaller.", "In μΩ cm, the resistivity is 1207 times the transport coupling, λ_tr, over the square of the plasma energy in eV, times 0.96 for how fully 300 K excites the phonons, and times 0.97 for the rest: the current favours the states that scatter least, and the bands change within kT of the Fermi level. The rise with temperature and the value at 77 K are by Ziman's formula, which at 77 K lay 10 to 80% above the full Boltzmann equation in our tests.", "The wire is a square one along c, the best of three directions at right angles, whose walls scatter every electron diffusely. Wires in other directions may differ: in our two tests on cubic metals, they gave up to 7% more in NiAl, and about twice as much in ReO₃."]}, "run_times": {"this_property": ["PBEsol single point (4 atoms, 128 k-points): 4 s on 4 vCPUs (Intel Xeon).", "PBEsol relaxation (4 atoms, 600 k-points, 5 steps): 11 s on 4 vCPUs (Intel Xeon).", "PBEsol relaxation (4 atoms, 3,264 k-points, 5 steps): 12 s on 16 vCPUs (Intel Xeon).", "PBEsol+SOC DFPT electron–phonon coupling with its ground state, Boltzmann resistivity and Eliashberg equations (4 atoms, 432 k-points, 16-point q-mesh, 8,192-point fine k- and q-mesh): 36 min on 60 vCPUs (Intel Xeon).", "Together these used 37 vCPU-hours."]}}